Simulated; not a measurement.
{"formula": "Ba5P4", "space_group": "Pnma", "property": "surface energy and band edges", "of": {"face": "(0 0 1)", "termination": "2 Ba, with 2 Ba at 0.14 Å and P at 0.55 Å beneath it as cut"}, "method": {"name": "r²SCAN+rVV10 on a slab, with HSE06 for the band edges that are marked so", "program": "dft", "known_error": "In our tests on ten faces, ionisation energies were on average 0.4 eV off in HSE06 and 0.8 in r²SCAN, and up to 1.1 and 1.7 too low (MgO), and seven faces' affinities 0.3 and 0.4 eV off on average, and up to 0.9 and 1.2; the surface energy is untested."}, "notes": ["The band edges are the crystal's own, and leave out the face's states in the gap.", "The slab is bare and stoichiometric. A learned potential (PET-OMat) chose its cut and starting positions, from which r²SCAN+rVV10 relaxed it, with its middle held. A reconstruction may have been missed.", "The remaining notes are on the crystal's structure and ground state.", "The gap in r²SCAN+rVV10 is typically 20 to 30% too narrow, by our tests."], "caution": "Some of these results are doubtful; see the notes after them.", "values": {"surface_energy_J_per_m2": 0.56, "ionisation_energy_eV": 2.06, "electron_affinity_eV": 0.9, "ionisation_energy_hse06_eV": 2.15, "electron_affinity_hse06_eV": 0.58, "gap_at_face_eV": 0.81, "empty_surface_states_below_conduction_bottom_eV": 0.35, "tensile_surface_stress_averaged_over_directions_N_per_m": 0.3, "outer_atoms_move_out_from_slab_middle_A": {"Ba": -0.25}}, "structure": {"cell": {"a": 8.346, "b": 16.501, "c": 8.432}, "sites": [["Ba", "4c", 0.2398, 0.25, 0.0075], ["Ba", "8d", 0.0618, 0.1012, 0.6721], ["Ba", "8d", 0.0991, 0.6041, 0.844], ["P", "4c", 0.1366, 0.25, 0.4154], ["P", "4c", 0.332, 0.25, 0.6071], ["P", "8d", 0.2416, 0.0521, 0.0139]], "relaxed_in": "r²SCAN+rVV10", "starting_structure": "a measured one from the Crystallography Open Database", "slab": {"atoms": 108, "thickness_A": 25.3, "surface_cell": {"a": 8.35, "b": 16.5, "gamma": 90.0}}}, "ground_state": {"method": "r²SCAN+rVV10", "program": "dft", "energy_above_hull_meV_per_atom": 0, "magnetic_order": "none"}, "notes_on_the_results": {"notes": ["The lowest of the face's empty states lies only 1.25 eV under the vacuum level, and so may reach well outside the face.", "The cut breaks 11.6 Ba–P (3.20 to 3.63 Å) bonds per nm², besides 2.9 Ba–P (3.80 Å) contacts, for the two new faces together."]}, "run_times": {"this_property": ["The learned potential PET-OMat, first guess at the structure, which DFT may not use (36 atoms): 12 s on 4 vCPUs (AMD EPYC).", "The learned potential PET-OMat, screening and relaxations of candidate slabs, 4 runs: from 69 s (at most 128 atoms, 1 face) to 9.4 min (at most 128 atoms, 12 faces) on 16 vCPUs, summing to 16 min.", "r²SCAN+rVV10 relaxation in a fixed cell, 6 runs (cell with vacuum): from 28 s (36 atoms, 4 k-points, 7 steps) to 3.3 min (108 atoms, 6 k-points, 9 steps) on 16 vCPUs (AMD EPYC), summing to 8.9 min.", "r²SCAN+rVV10 single point, 12 runs: from 11 s (36 atoms, 4 k-points, cell with vacuum) to 2.1 min (108 atoms, 8 k-points, cell with vacuum) on 16 vCPUs (AMD EPYC), summing to 8.9 min.", "r²SCAN+rVV10 single point with band energies, 5 runs: from 6 s (36 atoms, 8 k-points, bands at 1 k-point) to 4.9 min (108 atoms, 8 k-points, bands at 14 k-points, cell with vacuum) on 16 vCPUs (AMD EPYC), summing to 10 min.", "HSE06 single point with band energies (36 atoms, 4 k-points, bands at 5 k-points): 42 s on 32 vCPUs (AMD EPYC).", "HSE06 single point, 3 runs (cell with vacuum): from 65 s (36 atoms, 4 k-points) to 2.0 min (72 atoms, 2 k-points) on 16 vCPUs, summing to 4.7 min.", "Together these used 13 vCPU-hours.", "These runs were for 3 cuts of its faces together."]}}